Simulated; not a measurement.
{"formula": "NaCaPuCl6", "space_group": "P-31c", "property": "relaxed structure and formation energy", "method": {"name": "r²SCAN+U (U = 1 eV on Pu)", "program": "dft", "known_error": "On 18 oxides and halides of Np and Pu in our tests, each left out of the fit of its elements' energies, it missed measured formation enthalpies by 0.04 eV per atom on average, but, partly against estimated enthalpies, it put some halides 0.05 to 0.27 too low."}, "notes": ["A learned potential took the relaxation's first steps, and DFT finished it. No distortion of lower symmetry was looked for, except any that an order of spins or orbitals brings, so the crystal may be unstable against one.", "The values with spin–orbit coupling rest on a further run, with no atom moved and the spins started along c. All the others leave it out.", "The hull is built from a list of measured and predicted phases of these elements, in the same method. Most of those were relaxed by a learned potential and then loosely by DFT, which in a few left the potential's cell as it was.", "The energies of the metals with a U, and of O₂, F₂ and Cl₂, each have a shift that is fitted to measured formation enthalpies.", "The density takes Pu's mass number as 244.", "The formation energy is relative to bcc Na, fcc Ca, Pu's fitted energy and Cl₂'s fitted energy.", "Our list of phases has no other structure of this formula, so none was compared.", "The moments on plutonium are the spins alone, without the orbital moment, which opposes the spin and is usually as large or larger. The real moments on plutonium, and their order, may be quite different, or they may vanish. With five 5f electrons plutonium's real moment is about 1 μB at most, and with six it is zero, so a larger spin here doesn't mean a larger real moment.", "Plutonium has no stable isotope, so this crystal is radioactive.", "The formation energy isn't corrected for spin–orbit coupling.", "In our tests on NpO₂ and PuO₂, the gap in r²SCAN+U was 0.9 to 1.4 eV too narrow (against the measured gaps in McCleskey et al., J. Appl. Phys. 113, 013515, 2013).", "With spin–orbit coupling a gap in r²SCAN+U is usually too narrow, so it needn't be nearer the real one than the gap without.", "r²SCAN+U can choose the wrong magnetic order, or give one to a crystal that really has none."], "caution": "Some of these results are doubtful; see the notes after them.", "values": {"formation_energy_eV_per_atom": -2.444, "energy_above_hull_meV_per_atom": 22, "band_gap_eV": 2.04, "gap_is_direct": true, "least_direct_gap_eV": 2.04, "density_g_per_cm3": 3.32, "volume_Å3_per_atom": 28.85, "magnetic_order": "ferromagnetic", "kind_of_order_is_decided_in_this_method": false, "net_moment_μB_per_formula_unit": 5.0, "band_gap_with_spin_orbit_eV": 1.9, "dimensions_of_bonding": 3, "is_polar": false, "nearest_neighbours_Å": {"Ca–Cl": 2.74, "Pu–Cl": 2.74, "Na–Cl": 2.88}, "neighbours": {"Na": "6 Cl at 2.88 Å [NaCl₆ octahedron, angles 86 to 94°]", "Ca": "6 Cl at 2.74 Å [CaCl₆ octahedron, angles 84 to 94°]", "Pu": "6 Cl at 2.74 Å [PuCl₆ octahedron, angles 84 to 94°]", "Cl": "1 Ca at 2.74 Å, 1 Pu at 2.74 Å and 1 Na at 2.88 Å"}, "lowest_mixture_of_other_formulas": [{"formula": "PuCl3", "space_group": "P6_3/m", "share_of_atoms": 0.444, "formation_energy_eV_per_atom": -2.461, "structure_is_from": "the Materials Project"}, {"formula": "CaCl2", "space_group": "Pbcn", "share_of_atoms": 0.333, "formation_energy_eV_per_atom": -2.724, "structure_is_from": "the Materials Project"}, {"formula": "NaCl", "space_group": "Fm-3m", "share_of_atoms": 0.222, "formation_energy_eV_per_atom": -2.086, "structure_is_from": "the Materials Project"}], "energy_above_that_mixture_meV_per_atom": 22}, "structure": {"cell": {"a": 7.044, "c": 12.087}, "sites": [["Na", "2b", 0, 0, 0], ["Ca", "2c", "1/3", "2/3", 0.25], ["Pu", "2d", "2/3", "1/3", 0.25], ["Cl", "12i", -0.0002, 0.3452, 0.628]], "relaxed_in": "r²SCAN+U (U = 1 eV on Pu)", "before_relaxation": {"source": "a calculated one from the Alexandria database", "space_group": "P-31c", "cell": {"a": 7.093, "c": 12.343}, "sites": [["Na", "2b", 0, 0, 0], ["Ca", "2c", "1/3", "2/3", 0.25], ["Pu", "2d", "2/3", "1/3", 0.25], ["Cl", "12i", 0.0024, 0.349, 0.6307]]}}, "notes_on_the_results": {"notes": ["Through its 6 Cl, Na shares corners with 6 Ca and 6 Pu. Through its 6 Cl, Ca shares edges with 3 Pu, and corners with 6 Na. Through its 6 Cl, Pu shares edges with 3 Ca, and corners with 6 Na.", "The magnetic order is undecided, since the lowest states are too close to rank with confidence. The spins lie 7.0 Å or more apart and hardly couple, so they would be paramagnetic at all but the lowest temperatures.", "An order of the f orbitals strains the crystal by up to 0.5%, which is averaged out in the structure that is given.", "Occupations of the f shells' natural orbitals, out of 1 for each spin, with U = 1 eV on Pu: Pu, majority 1.00, 0.99 × 4, 0.07, 0.06 and minority 0.05, 0.04, 0.03, 0.02, 0.01 × 2, 0.00. These 5f orbitals are found without spin–orbit coupling, which would mix them, so the real states are combinations of them.", "The electrons with a U may settle in several states, and this is the lowest that a search found in this cell. The orbitals with a U have less symmetry than the starting structure, and the atoms were free to follow.", "The band gap is direct, at L. Both edges of the gap belong to the majority spin."]}, "run_times": {"relaxation_and_ground_state": ["The learned potential PET-OMat, first guess at the structure, which DFT may not use (18 atoms): 8 s on 4 vCPUs (AMD EPYC).", "r²SCAN+U single point, 14 runs (18 atoms, spin-polarised): from 37 s (12 k-points, light settings) to 16 min (32 k-points) on 4 vCPUs (Intel Xeon), summing to 61 min.", "r²SCAN+U single point, 8 runs (36 atoms, spin-polarised, light settings): from 27 s to 55 s (both of those: 12 k-points) on 16 vCPUs, summing to 5.0 min.", "r²SCAN+U search for the lowest filling of the orbitals, 3 runs (18 atoms, spin-polarised, light settings): from 23 s (4 k-points) to 16 min (2×2×2 k-mesh) on 4 vCPUs (Intel Xeon), summing to 28 min.", "r²SCAN+U relaxation, 5 runs (18 atoms, spin-polarised): from 2.1 min (75 k-points, 2 steps) to 5.8 min (16 k-points, 9 steps) on 16 vCPUs, summing to 18 min.", "r²SCAN+U single point with band energies, 3 runs (18 atoms, spin-polarised): from 46 s (18 k-points, bands at 14 k-points) to 2.0 min (75 k-points, bands at 56 k-points) on 16 vCPUs (Intel Xeon), summing to 4.5 min.", "r²SCAN+U+SOC single point with band energies, 2 runs (18 atoms, 18 k-points): 4.8 min (bands at 14 k-points) and 29 min (with a search for the band edges over many further k-points) on 16 vCPUs (Intel Xeon).", "Together these used 22 vCPU-hours."]}}